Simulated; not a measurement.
{"formula": "KBr", "space_group": "Pm-3m", "property": "refractive index and optical absorption", "method": {"name": "r²SCAN+rVV10 by independent particles, moved to HSE06's gap, without excitons, local fields, phonons or spin–orbit coupling", "program": "dft", "known_error": "In our tests on 54 crystals with direct gaps over 1.2 eV, it missed the refractive index measured below the gap by 3% on average, while Abbe numbers were about a quarter too high, and absorption near the edge was often only half the measured."}, "notes": ["The onsets rest on HSE06's gap, which is too narrow in such halides, and leave out excitons, which lower a real edge and so take back part of that error. In our tests on five, that gap lay from 1.5 eV under the measured edge of absorption to 0.3 above it.", "The remaining notes are on the crystal's structure and ground state.", "A real form can lie above another if it is made at high pressure or temperature. DFT can also misrank two forms, as r²SCAN puts rutile above anatase, and hcp Co above bcc.", "The gap of a halide in r²SCAN+rVV10 is typically 25 to 35% too narrow, by our tests."], "values": {"refractive_index_at_long_wavelengths": 1.7, "electronic_permittivity": 2.9, "refractive_index_at_589_nm": 1.73, "abbe_number": 38, "onset_of_direct_absorption_at_1_per_μm_eV": 5.64, "onset_above_band_gap_eV": 0.32, "onset_of_direct_absorption_at_10_per_μm_eV": 6.34, "direct_absorption_at_589_nm_per_μm": 0, "efficiency_of_an_ideal_solar_cell_0.5_μm_thick_by_direct_absorption_percent": 0.0}, "measured": ["Measured on KBr (phase not stated): electronic permittivity 2.3 (from n squared).", "Measured on KBr (NaCl structure, Fm-3m): electronic permittivity 2.33 (square of refractive index).", "Measured on KBr (Fm-3m): electronic permittivity 2.43 (square of refractive index).", "Measured on KBr (Fm-3m): refractive index 1.54 (IR window material).", "Measured on KBr (fcc, Fm-3m): refractive index 1.5594 (at 589 nm).", "Measured on KBr (Fm-3m): refractive index 1.537 (at 2700 nm)."], "structure": {"cell": {"a": 3.931}, "sites": [["K", "1a", 0, 0, 0], ["Br", "1b", 0.5, 0.5, 0.5]], "relaxed_in": "r²SCAN+rVV10", "starting_structure": "a calculated one from the Materials Project"}, "ground_state": {"method": "r²SCAN+rVV10", "program": "dft", "energy_above_hull_meV_per_atom": 33, "magnetic_order": "none"}, "notes_on_the_results": {"notes": ["Every transition is moved up by 0.52 eV, which makes the least direct gap 5.63 eV, as in HSE06. The band gap in HSE06 is 5.32 eV, and without phonons nothing is absorbed between the two.", "The transition across r²SCAN+rVV10's least direct gap, at Γ, is allowed: its Kane energy 2|p|²/m is 9.38 eV, as a mean over polarisations. That is summed over the 3 transitions within about 0.03 eV of the lowest.", "Up to 13 eV, the mean ε₂, smoothed by 0.1 eV, has peaks of 7.1 at 8.2 eV, 4.7 at 9.5 eV and 4.9 at 10.9 eV.", "The remaining notes are on the crystal's structure and ground state.", "The crystal lies 33 meV per atom above another structure of this formula, a measured one (COD 9008650) in space group Fm-3m."]}, "run_times": {"this_property": ["HSE06 single point with band energies (2 atoms, 5×5×5 k-mesh, bands at 2 k-points): 6 s on 16 vCPUs (AMD EPYC).", "r²SCAN+rVV10 single point with independent-particle optics, 2 runs (2 atoms, 256 k-points): 4 s (1 k-point for the optics, 7 empty bands) and 6 s (12 empty bands, k·p interpolation between the k-points) on 4 vCPUs (AMD EPYC).", "Together these used 2.3 vCPU-minutes."]}}